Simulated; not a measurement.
{"formula": "La5NiGa2", "space_group": "Pbam", "property": "surface energy and work function", "of": {"face": "(0 1 0)", "termination": "half a plane of LaNi, with La at 0.98 Å beneath it as cut"}, "method": {"name": "r²SCAN on a slab", "program": "dft", "known_error": "In our r²SCAN tests, work functions were 0.2 eV too low on average and up to 0.7 (37 faces of 16 crystals), and five elements' mean surface energies within 21% of measurement; compounds' are untested."}, "notes": ["The slab has no spin, so any moment that Ni would take up at the face is left out.", "The surface stress is rough: in our test on one face of a metal, it went from 0.8 to 1.9 N/m with the mesh and the thickness.", "The cut leaves half of one plane on each side, and a face that ends in a whole plane can have very different values.", "The slab is bare and stoichiometric. A learned potential (PET-OMat) chose its cut and starting positions, from which r²SCAN relaxed it, with its middle held. A reconstruction may have been missed, and no other thickness was tried."], "caution": "Some of these results are doubtful; see the notes after them.", "values": {"surface_energy_J_per_m2": 0.89, "work_function_eV": 2.8, "tensile_surface_stress_averaged_over_directions_N_per_m": 0.8, "outer_atoms_move_out_from_slab_middle_A": {"La": -0.15, "Ni": -0.79}}, "structure": {"cell": {"a": 7.858, "b": 12.279, "c": 4.815}, "sites": [["La", "2a", 0, 0, 0], ["La", "4g", 0.1366, 0.2979, 0], ["La", "4h", 0.1809, 0.5801, 0.5], ["Ni", "2c", 0, 0.5, 0], ["Ga", "4h", 0.0814, 0.8366, 0.5]], "relaxed_in": "r²SCAN", "starting_structure": "a calculated one from the Alexandria database", "slab": {"atoms": 32, "thickness_A": 12.3, "surface_cell": {"a": 7.86, "b": 9.63, "gamma": 90.0}}}, "ground_state": {"method": "r²SCAN", "program": "dft", "energy_above_hull_meV_per_atom": 25, "magnetic_order": "none"}, "notes_on_the_results": {"notes": ["Relaxing forms new La–Ni bonds of 2.73 Å in place of severed ones.", "It moves Ni atoms by up to 1.8 Å, so the values are of a face that has rearranged, and may no longer end as it was cut.", "The cut breaks 13.2 La–La (3.46 to 3.81 Å), 10.6 La–Ga (3.20 to 3.53 Å) and 7.9 La–Ni (2.70 to 2.96 Å) bonds per nm², for the two new faces together.", "Another cut of this face gives 0.94 J/m², as the mean of its two sides."]}, "run_times": {"this_property": ["The learned potential PET-OMat, first guess at the structure, which DFT may not use (16 atoms): 13 s on 4 vCPUs (AMD EPYC).", "The learned potential PET-OMat, screening and relaxations of candidate slabs, 4 runs (at most 112 atoms): from 68 s (1 face) to 8.7 min (14 faces) on 16 vCPUs (AMD EPYC), summing to 14 min.", "r²SCAN relaxation in a fixed cell, 6 runs (cell with vacuum): from 84 s (32 atoms, 24 k-points, 10 steps) to 13 min (64 atoms, 12 k-points, 14 steps) on 16 vCPUs, summing to 28 min.", "r²SCAN single point, 11 runs: from 37 s (32 atoms, 252 k-points) to 4.8 min (64 atoms, 24 k-points, cell with vacuum) on 16 vCPUs, summing to 24 min.", "Together these used 18 vCPU-hours.", "These runs were for 6 cuts of its faces together."]}}